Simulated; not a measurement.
{"formula": "BaHfSe3", "space_group": "Cmcm", "property": "refractive index and optical absorption", "method": {"name": "r²SCAN+rVV10 by independent particles, moved to HSE06's gap, without excitons, local fields, phonons or spin–orbit coupling", "program": "dft", "known_error": "In our tests on 54 crystals with direct gaps over 1.2 eV, it missed the refractive index measured below the gap by 3% on average, while Abbe numbers were about a quarter too high, and absorption near the edge was often only half the measured."}, "notes": ["Coordinates of k are in the reciprocal axes of the conventional cell."], "caution": "Some of these results are doubtful; see the notes after them.", "structure": {"cell": {"a": 5.17, "b": 21.628, "c": 5.225}, "sites": [["Ba", "4c", 0, 0.1603, 0.25], ["Hf", "4c", 0, 0.4277, 0.25], ["Se", "4c", 0, 0.31, 0.25], ["Se", "4c", 0, 0.5588, 0.25], ["Se", "4c", 0, 0.9352, 0.25]], "relaxed_in": "r²SCAN+rVV10", "starting_structure": "a calculated one from the Alexandria database"}, "values": {"refractive_index_at_long_wavelengths": 2.83, "electronic_permittivity": 7.99, "refractive_index_at_589_nm": 3.36, "refractive_index_at_589_nm_by_polarisation": {"along a": 3.68, "along b": 3.05, "along c": 3.34}, "birefringence_at_long_wavelengths": 0.3, "birefringence_at_589_nm": 0.63, "abbe_number": null, "onset_of_direct_absorption_at_1_per_μm_eV": 1.56, "onset_above_band_gap_eV": 0.62, "onset_of_direct_absorption_at_10_per_μm_eV": 2.19, "direct_absorption_at_589_nm_per_μm": 8.1, "efficiency_of_an_ideal_solar_cell_0.5_μm_thick_by_direct_absorption_percent": 15.8}, "ground_state": {"method": "r²SCAN+rVV10", "program": "dft", "energy_above_hull_meV_per_atom": 100, "magnetic_order": "none"}, "notes_on_the_results": {"notes": ["Every transition is moved up by 0.35 eV, which makes the least direct gap 1.15 eV, as in HSE06. The band gap in HSE06 is 0.94 eV, and without phonons nothing is absorbed between the two.", "The transition across r²SCAN+rVV10's least direct gap, at the zone-boundary point k = (0, 1, 0), is forbidden or nearly so: its Kane energy 2|p|²/m is under 0.01 eV. The first transition at that point whose mean Kane energy is 1 eV or more lies 0.41 eV higher.", "Direct absorption that is under 1 per μm, but can still matter in a thick piece, begins at the least direct gap of 1.15 eV.", "Some polarisation reaches 1 per μm at 1.54 eV, and at 2.23 eV all of them do, a spread of 0.69 eV. By axis, it is first reached at 1.65 eV along a, 2.23 eV along b and 1.54 eV along c.", "Up to 8 eV, the mean ε₂, smoothed by 0.1 eV, has peaks of 12 at 3.2 eV and 7.9 at 6.1 eV.", "Light of 589 nm lies above the direct gap, so the index there is the real part of a complex one, which we haven't tested and which can change fast with the wavelength. The mean index rises by 0.0892 from 656 to 486 nm, for an Abbe number of 26.4, which doesn't count, since the crystal absorbs at or near those wavelengths.", "Sunlight (AM1.5G) offers 51.3 mA/cm² above the band gap of 0.94 eV, of which a film 500 nm thick on a mirror, with no reflection at its front, absorbs 27.0 by direct transitions. With only the radiative loss of a perfect absorber with that gap, a film's efficiency would be 15.8%.", "Spin–orbit coupling, which is left out, narrows the least direct gap by 0.16 eV, and may move the onsets by as much. The absorption at 589 nm could then be much stronger.", "The onsets share the error of HSE06's gap. In our tests on 27 semiconductors to which it gave under 1 eV, HSE06 missed the measured gap by 0.2 eV on average.", "The remaining notes are on the crystal's structure and ground state.", "The crystal lies 100 meV per atom above another structure of this formula, one from our own calculations in space group Pnma.", "At its size, the gap in r²SCAN+rVV10 is typically 20 to 40% too narrow, by our tests, and can be under half the real one."]}, "run_times": {"this_property": ["HSE06 single point with band energies (10 atoms, 60 k-points, bands at 2 k-points): 38 s on 16 vCPUs (Intel Xeon).", "r²SCAN+rVV10 single point with independent-particle optics (10 atoms, 189 k-points, 156 bands, k·p interpolation between the k-points): 2.6 min on 4 vCPUs (Intel Xeon).", "r²SCAN+rVV10 single point with independent-particle optics (10 atoms, 189 k-points, 1 k-point for the optics, 37 empty bands): 84 s on 4 vCPUs (Intel Xeon).", "Together these used 26 vCPU-minutes."]}}